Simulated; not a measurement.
{"formula": "Zr5Ge3", "space_group": "P6_3/mcm", "property": "phonon-limited electrical resistivity", "method": {"name": "Harmonic phonons and their coupling to the electrons by linear response in r²SCAN, without spin–orbit coupling, and then the Boltzmann equation, whose result our own script scales to the converged plasma energy", "program": "dft", "known_error": "In our tests it gave 0.35 to 1.6 times the measured resistivities of 37 compounds, and typically 0.85 times."}, "notes": ["The mesh of phonons stands for a supercell 11 Å wide. The electrons' smearing of 0.4 eV, with which the phonons were calculated, can hide a weak charge-density wave. For the sums over the Fermi surface, the phonons and their coupling were interpolated onto a much denser mesh.", "The resistivity that is given without an axis is the inverse of the conductivity's mean over directions, the mean free path is a mean too, and the plasma energy a root mean square.", "In our tests on 20 superconductors, λ in r²SCAN was typically 1.5 times the value inferred from experiment."], "caution": "Some of these results are doubtful; see the notes after them.", "values": {"resistivity_300K_microohm_cm": 44, "resistivity_by_axis_300K_microohm_cm": {"a": 60, "c": 28}, "resistivity_rise_300K_percent_per_K": 0.37, "resistivity_77K_microohm_cm": 6.4, "resistivity_of_8nm_wire_along_best_of_three_axes_300K_microohm_cm": null, "current_weighted_mean_free_path_300K_nm": 6.3, "drude_lifetime_300K_fs": 14, "electronic_thermal_conductivity_by_wiedemann_franz_300K_W_per_m_K": 17, "plasma_energy_eV": 2.8, "plasma_energy_by_axis_eV": {"a": 2.4, "c": 3.5}, "root_mean_square_fermi_speed_1e6_m_per_s": 0.39, "states_of_both_spins_at_fermi_level_per_eV_per_atom": 0.39, "electron_phonon_coupling_lambda": 0.27, "transport_electron_phonon_coupling": 0.29, "phonon_energy_below_which_half_of_the_transport_coupling_lies_meV": 17, "phonon_energy_below_which_half_of_the_resistivity_at_77K_lies_meV": 16}, "measured": ["Measured: resistivity 166 μΩ cm."], "structure": {"cell": {"a": 8.081, "c": 5.617}, "sites": [["Zr", "4d", "1/3", "2/3", 0], ["Zr", "6g", 0.2544, 0, 0.25], ["Ge", "6g", 0.6125, 0, 0.25]], "relaxed_in": "r²SCAN", "starting_structure": "a calculated one from the Materials Project"}, "ground_state": {"method": "r²SCAN", "program": "dft", "energy_above_hull_meV_per_atom": 0, "magnetic_order": "none"}, "notes_on_the_results": {"notes": ["The density of states is averaged over much less than 0.1 eV, and a mean over that range differs from it.", "In μΩ cm, the resistivity is 1207 times the transport coupling, λ_tr, over the square of the plasma energy in eV, times 0.95 for how fully 300 K excites the phonons, and times 1.04 for the rest: the current favours the states that scatter least, and the bands change within kT of the Fermi level. The rise with temperature and the value at 77 K are by Ziman's formula, which at 77 K lay 10 to 80% above the full Boltzmann equation in our tests.", "A square wire 8 nm wide along c, the best of three directions at right angles, would have 36.8 μΩ cm, if its walls scatter every electron diffusely. That isn't converged, so it isn't among the values.", "The mean free path isn't scaled to the converged plasma energy, and its convergence with the mesh for the Fermi surface wasn't checked. With an eighth of the points on the mesh for the Fermi surface, the resistivity comes out 13% lower, and changes by up to 23% along single directions, and the wire's differs by 37%. That is usually mostly the coarser mesh's own error, and no error bar. The full mesh's density of states is within 3% of the converged one. The phonons' own mesh wasn't refined."]}, "run_times": {"this_property": ["r²SCAN single point, 2 runs (16 atoms): 13 s (36 k-points) and 24 s (324 k-points) on 4 vCPUs (Intel Xeon).", "r²SCAN relaxation (16 atoms, 175 k-points, 3 steps): 14 s on 4 vCPUs (AMD EPYC 9R45).", "r²SCAN DFPT electron–phonon coupling with its ground state, Boltzmann resistivity and Eliashberg equations (16 atoms, 6×6×6 k-mesh, 2×2×2 q-mesh, 16×16×16 fine k- and q-mesh): 1.8 h on 60 vCPUs (AMD EPYC).", "Together these used 106 vCPU-hours."]}}